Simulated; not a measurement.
{"formula": "EuHo2S4", "space_group": "Pnma", "property": "magnetic ground state among collinear orders", "method": {"name": "r²SCAN", "program": "our DFT code", "known_error": "On compounds whose moments are Eu's in our tests, it told rightly whether a magnet has a net moment or is an antiferromagnet in 40 of 65, gave a net moment to 25 of the 51 antiferromagnets, and gave moments to all 6 that have no magnetic order. Its competing phases and elements may have used any of our builds. Put on one zero, their energies agreed within 0.13 meV per atom in nine of ten, but about one magnetic run in fifty ended in another state."}, "notes": ["The moments are spins alone, and a site's is that within a sphere whose radius is about 0.4 of its atom's shortest bond.", "Ho is calculated as trivalent, with its 4f electrons held in the core, so their moment and levels are left out. Its PAW file is pslibrary's, regenerated with an added f projector that was set by agreement with VASP.", "r²SCAN can make the volume of a compound of divalent Eu 5% too small.", "r²SCAN puts europium's filled 4f states too high, so the real gap may be much wider than r²SCAN's."], "caution": "Some of these results are doubtful; see the notes after them.", "structure": {"cell": {"a": 11.872, "b": 3.946, "c": 14.192}, "sites": [["Eu", "4c", 0.2425, 0.25, 0.1622], ["Ho", "4c", 0.0673, 0.25, 0.3893], ["Ho", "4c", 0.0821, 0.25, 0.8999], ["S", "4c", 0.0877, 0.25, 0.5789], ["S", "4c", 0.2929, 0.25, 0.823], ["S", "4c", 0.3686, 0.25, 0.5287], ["S", "4c", 0.4764, 0.25, 0.2843]], "relaxed_in": "r²SCAN", "starting_structure": "a calculated one from the Materials Project"}, "values": {"magnetic_order_without_the_4f_moments_of_Ho": "antiferromagnetic", "kind_of_order_is_decided_in_this_method": false, "net_moment_without_the_4f_moments_of_Ho_μB_per_formula_unit": 0.0, "site_moments_without_the_4f_moments_of_Ho_μB": {"Eu": [6.84, -6.84]}, "list_of_orders": [{"order": "the ground state's order (spins opposed in all of the Eu–Eu pairs at 6.44 Å and none at 7.37 Å)", "energy_meV_per_magnetic_atom": -0.8}, {"order": "spins opposed in all of the Eu–Eu pairs at 6.44 Å and half at 7.37 Å", "energy_meV_per_magnetic_atom": -0.6}, {"order": "spins opposed in half of the Eu–Eu pairs at 6.44 Å and none at 7.37 Å", "energy_meV_per_magnetic_atom": -0.4}, {"order": "spins opposed in all of the Eu–Eu pairs at 6.44 Å and all at 7.37 Å", "energy_meV_per_magnetic_atom": -0.4}, {"order": "parallel spins", "energy_meV_per_magnetic_atom": 0}]}, "ground_state": {"method": "r²SCAN", "program": "our DFT code", "energy_above_hull_meV_per_atom": 0}, "notes_on_the_results": {"notes": ["By their coarse meshes of k-points, the list's energies can be several meV off.", "The magnetic order is undecided, since the lowest states are too close to rank with confidence. One of them has a net moment of 7.0 μB per formula unit, and the values are for another. Spins are parallel out to 3.95 Å, and opposed in all of the Eu–Eu pairs at 6.44 Å and in none at 7.37 Å. The spins form alternating (100) layers, 5.9 Å apart. The pairs that S bridges at over 140° are Eu–S–Eu at 6.44 Å (162°), all opposed.", "This is the lowest state found from 12 collinear starts. The list's distances and energies, per Eu, are from rougher runs with fewer k-points, on the structure relaxed from parallel spins. With the full k-points, and relaxed only where that promised a gain, this state lies 0.7 meV per Eu below parallel spins. Relaxing this order promised next to no gain, so its structure is the one to which the parallel start relaxed. The list leaves out further states, from −0.2 up."]}}